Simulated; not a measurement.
{"material": "amorphous SiO₂/largely crystalline HfO₂ with an oxide layer of 75% Mo and 25% V", "family": "dipole layers between amorphous silica and largely crystalline hafnia", "design": {"dopant": "V", "codopant": "Mo", "share": 75}, "added_cations_1e14_per_cm2": {"Mo": 5.44, "V": 1.81}, "method": "Learned potentials made this structure. NEP89 quenched the two films, and PET-MAD relaxed them, and then, with every mass set to 25 u, melted the middle of the stack at 5000 K, held it at 3200 K for 4.5 ps, cooled it to 1400 K in 9 ps and then to 100 K, and relaxed it. r²SCAN at 500 eV (PAW, Γ point, dipole correction) then relaxed it for up to 12 steps, towards 0.12 eV/Å. Atoms tagged 0 stayed where the potentials put them, and those tagged 2 moved as one body. The undoped stacks' and crystalline oxides' values were calculated beforehand in the DFT code, with the same PAW files. A threshold shift is the vacuum step of a blank, which is the same stack with a layer of HfO₂, less this stack's.", "check_against_measurements": "This method missed its check: for six elements, differences between mean shifts were 0.32 V off, where 0.25 was allowed and predicting no change gives 0.44. That supports a large change's direction, and not its size. The other quantities are unchecked. No measured shift was compared for Mo. No measured shift was compared for V.", "limits": "There is no silicon channel, gate metal or fixed charge, and the layer was put at the interface by hand. The potentials have no explicit long-range electrostatics. PET-MAD's energies favour large dipoles more than r²SCAN's do, so it probably exaggerates differences between layers. The slab's free faces can set its gap. The melt's height is fixed by an assumed volume for each oxide, which the added thickness mostly repeats.", "note": "This is one small glass. Its step scatters from glass to glass by 0.6 to 1.2 V, depending on the layer, so only the mean of many is a prediction. A state's shares are as the DFT code divides it among the atoms, and another division would give other shares.", "zero_of_the_shifts": "The blank only adds HfO₂ to HfO₂, which should shift nothing, yet its vacuum step lies 0.26 ± 0.05 V from that of the stack with no layer, for an unknown cause. So the zero of these shifts is unsure by about that much, and those from the blank were mostly more negative than the measured ones. This layer's mean shift is negative from the blank and positive from the stack with no layer, so the calculation doesn't show which way it moves a threshold.", "threshold_shift_of_all_cells_V": {"mean": -0.216, "standard_error": 0.086, "cells": 121, "mean_from_the_stack_with_no_layer": 0.033}, "r2SCAN": {"vacuum_step_hafnia_less_silica_eV": -1.533, "slab_gap_eV": 1.953, "highest_filled_state_shares": {"O": 0.95, "Si": 0.0, "Hf": 0.04, "Mo": 0.0, "V": 0.0}, "lowest_empty_state_shares": {"O": 0.36, "Si": 0.0, "Hf": 0.04, "Mo": 0.59, "V": 0.01}, "threshold_shift_V": 0.765, "largest_force_left_eV_per_angstrom": 0.148, "dopants": {"Mo": {"effective_coordination_number": 4.16, "oxygen_bond_angstrom": 1.803, "share_of_its_oxygens_on_Si": 0.08, "share_of_its_oxygens_on_Hf": 0.54}, "V": {"effective_coordination_number": 4.26, "oxygen_bond_angstrom": 1.748, "share_of_its_oxygens_on_Si": 0.33, "share_of_its_oxygens_on_Hf": 0.56}}, "Si_O_Si_bridges": 43, "oxygens_on_one_Si": 10, "O_O_bonds": 0}, "structure_from_the_learned_potentials": {"cell_angstrom": [10.5, 10.5, 31.0], "elements": "O Si Si O O Si Si O O Si O O O O O O Si Si O O O O O Si O O O O O Si O O Si Si Si O O O O O Si O Si O O Si O Si O O O O O O Si Si Si O Si O Si O O O O O Si Si Si O O O O O Hf O O O O O Hf O Hf O Hf O O O O Hf O O O O O Hf O Hf Hf O Hf O O Hf Hf O O O O Hf O O Hf O O Hf Hf O Hf Hf O Hf Hf O O O Hf O O O O Hf O Hf O O Hf Hf O O O O O O Mo O O O O O O O O O O Mo Mo Mo O V V O O O O Mo O O O O Mo O O O O", "tags": "1000100101101101111100110000111110100111001011001001100111001011001001112222122121212212112222211222212112121122122112121111112121122112221111111111111111111111111111111111111", "positions_angstrom": [[0.596, 3.846, 10.567], [0.858, 0.258, 6.763], [0.683, 7.931, 6.415], [0.767, 7.976, 8.045], [3.223, 9.672, 20.037], [5.648, 7.048, 6.669], [1.409, 3.101, 6.828], [7.996, 7.428, 16.772], [6.904, 7.275, 5.617], [3.384, 0.298, 16.227], [10.468, 9.222, 12.724], [8.52, 2.298, 8.29], [4.152, 0.68, 10.555], [6.084, 0.073, 12.157], [2.857, 6.079, 8.135], [2.639, 10.364, 12.561], [2.689, 6.174, 12.46], [5.423, 1.29, 11.35], [9.549, 7.106, 11.408], [2.133, 9.334, 10.239], [10.346, 3.455, 6.57], [1.143, 9.414, 5.881], [2.459, 1.724, 16.379], [9.579, 8.718, 11.502], [4.306, 6.373, 6.014], [8.108, 4.556, 7.069], [7.948, 8.412, 7.702], [8.141, 2.042, 5.817], [8.032, 9.068, 11.747], [7.675, 2.594, 9.66], [8.992, 4.739, 11.835], [2.316, 6.306, 10.859], [5.372, 6.545, 11.485], [8.178, 8.204, 6.081], [6.511, 9.264, 11.33], [1.36, 10.481, 8.286], [1.685, 6.778, 5.887], [1.849, 1.599, 10.681], [6.437, 9.394, 9.708], [2.301, 7.487, 13.267], [8.206, 0.493, 6.371], [6.148, 6.028, 7.818], [9.871, 3.449, 11.535], [6.993, 0.261, 7.466], [1.896, 4.926, 13.141], [2.663, 0.2, 10.983], [1.627, 2.932, 8.415], [8.802, 3.104, 6.894], [10.059, 9.278, 10.036], [5.395, 8.51, 7.399], [6.852, 3.969, 9.32], [8.818, 2.448, 10.823], [4.757, 6.178, 10.02], [9.749, 0.4, 6.885], [2.838, 5.842, 6.541], [1.87, 3.052, 9.97], [8.442, 6.008, 11.029], [6.918, 6.114, 11.575], [6.639, 9.308, 8.134], [1.596, 1.596, 6.195], [1.37, 3.535, 13.708], [2.412, 4.269, 6.255], [5.431, 8.14, 11.743], [6.448, 1.705, 10.18], [9.667, 7.594, 5.892], [8.064, 9.692, 5.376], [3.258, 5.649, 9.687], [0.899, 9.18, 9.136], [7.376, 5.182, 8.386], [8.396, 5.962, 9.389], [0.052, 2.968, 12.937], [3.179, 4.034, 10.023], [4.558, 6.548, 23.813], [4.228, 8.298, 25.624], [3.079, 10.048, 25.198], [7.036, 4.798, 25.577], [8.367, 8.427, 21.73], [9.481, 8.301, 25.621], [7.079, 10.052, 23.618], [9.952, 5.224, 17.983], [0.415, 1.299, 24.091], [0.485, 6.502, 20.149], [5.672, 4.798, 24.099], [0.738, 8.353, 21.905], [3.082, 3.048, 25.195], [1.784, 4.804, 25.574], [5.06, 4.661, 18.375], [7.085, 6.542, 23.616], [7.114, 3.866, 16.955], [7.218, 10.171, 21.474], [4.555, 3.048, 23.805], [4.554, 10.051, 23.813], [9.806, 6.552, 23.808], [1.783, 1.299, 25.564], [9.48, 4.804, 25.624], [1.809, 10.198, 21.521], [3.376, 8.081, 21.992], [8.335, 6.549, 25.201], [5.67, 1.301, 24.102], [9.478, 1.294, 25.619], [8.333, 3.05, 25.206], [5.884, 8.298, 21.985], [1.83, 3.052, 23.611], [1.896, 3.037, 21.253], [7.135, 6.468, 21.481], [7.085, 3.049, 23.62], [8.391, 9.737, 19.483], [9.806, 3.053, 23.816], [0.386, 10.104, 20.03], [4.249, 1.05, 19.438], [9.799, 10.049, 23.803], [7.039, 8.298, 25.57], [9.684, 4.9, 20.22], [1.83, 10.046, 23.611], [1.834, 6.548, 23.611], [6.996, 3.115, 21.519], [9.812, 8.234, 20.324], [4.224, 1.303, 25.624], [3.632, 3.35, 17.356], [3.082, 6.548, 25.199], [2.979, 4.698, 21.078], [1.649, 9.229, 13.784], [1.981, 6.348, 21.478], [4.449, 0.882, 15.037], [0.168, 3.02, 19.99], [4.336, 3.534, 15.215], [0.42, 4.803, 24.097], [7.139, 3.667, 14.108], [1.786, 8.301, 25.568], [3.114, 7.128, 19.725], [0.604, 4.752, 21.938], [8.333, 10.048, 25.2], [7.036, 1.303, 25.579], [9.733, 1.215, 19.689], [5.84, 2.365, 19.95], [4.226, 4.794, 25.618], [0.419, 8.302, 24.093], [5.668, 8.3, 24.099], [2.924, 2.613, 19.047], [3.118, 1.347, 21.225], [7.801, 3.808, 19.597], [6.049, 1.286, 22.108], [5.599, 9.948, 20.191], [5.246, 2.184, 17.677], [7.986, 9.145, 17.621], [4.619, 7.212, 17.206], [0.661, 1.312, 21.952], [6.334, 9.468, 17.571], [2.578, 2.431, 13.538], [8.946, 5.422, 15.387], [1.017, 3.501, 15.306], [5.086, 2.386, 12.532], [0.136, 1.372, 17.699], [8.011, 1.609, 18.354], [2.632, 9.598, 15.514], [9.739, 6.682, 16.976], [4.484, 8.394, 20.629], [0.454, 1.792, 16.03], [2.723, 5.222, 17.577], [4.221, 2.319, 14.091], [6.852, 2.794, 18.463], [0.471, 7.057, 15.865], [5.907, 4.817, 21.929], [8.725, 10.183, 16.509], [3.838, 0.054, 17.723], [8.108, 3.881, 15.469], [0.519, 0.462, 14.963], [5.53, 6.999, 19.919], [8.414, 4.79, 21.778], [8.389, 1.363, 21.161], [4.059, 6.153, 18.372], [4.314, 5.905, 12.548], [9.944, 8.064, 18.188], [9.218, 2.415, 15.632], [8.451, 6.603, 19.965]]}, "structure_after_r2SCAN": {"cell_angstrom": [10.5, 10.5, 31.0], "elements": "O Si Si O O Si Si O O Si O O O O O O Si Si O O O O O Si O O O O O Si O O Si Si Si O O O O O Si O Si O O Si O Si O O O O O O Si Si Si O Si O Si O O O O O Si Si Si O O O O O Hf O O O O O Hf O Hf O Hf O O O O Hf O O O O O Hf O Hf Hf O Hf O O Hf Hf O O O O Hf O O Hf O O Hf Hf O Hf Hf O Hf Hf O O O Hf O O O O Hf O Hf O O Hf Hf O O O O O O Mo O O O O O O O O O O Mo Mo Mo O V V O O O O Mo O O O O Mo O O O O", "tags": "1000100101101101111100110000111110100111001011001001100111001011001001112222122121212212112222211222212112121122122112121111112121122112221111111111111111111111111111111111111", "positions_angstrom": [[0.453, 3.854, 10.468], [0.858, 0.258, 6.763], [0.683, 7.931, 6.415], [0.767, 7.976, 8.045], [3.081, 10.079, 19.65], [5.648, 7.048, 6.669], [1.409, 3.101, 6.828], [7.954, 7.838, 16.209], [6.904, 7.275, 5.617], [3.299, 0.557, 16.023], [10.361, 9.274, 12.687], [8.52, 2.298, 8.29], [4.047, 0.68, 10.581], [6.049, 0.13, 12.104], [2.857, 6.079, 8.135], [2.458, 10.45, 12.619], [2.64, 6.321, 12.376], [5.365, 1.305, 11.253], [9.515, 7.111, 11.419], [2.074, 9.359, 10.282], [10.346, 3.455, 6.57], [1.143, 9.414, 5.881], [2.328, 1.941, 16.161], [9.516, 8.728, 11.459], [4.306, 6.373, 6.014], [8.108, 4.556, 7.069], [7.948, 8.412, 7.702], [8.141, 2.042, 5.817], [7.962, 9.05, 11.707], [7.624, 2.567, 9.626], [8.885, 4.732, 11.783], [2.297, 6.457, 10.778], [5.321, 6.584, 11.466], [8.178, 8.204, 6.081], [6.446, 9.286, 11.312], [1.36, 10.481, 8.286], [1.685, 6.778, 5.887], [1.748, 1.633, 10.689], [6.39, 9.41, 9.694], [2.322, 7.631, 13.201], [8.206, 0.493, 6.371], [6.148, 6.028, 7.818], [9.764, 3.448, 11.472], [6.993, 0.261, 7.466], [1.726, 5.124, 12.978], [2.549, 0.236, 11.043], [1.627, 2.932, 8.415], [8.802, 3.104, 6.894], [10.02, 9.267, 9.996], [5.395, 8.51, 7.399], [6.852, 3.969, 9.32], [8.711, 2.398, 10.84], [4.742, 6.158, 10.007], [9.749, 0.4, 6.885], [2.838, 5.842, 6.541], [1.783, 3.078, 9.971], [8.389, 6.044, 11.018], [6.874, 6.185, 11.575], [6.639, 9.308, 8.134], [1.596, 1.596, 6.195], [1.301, 3.715, 13.551], [2.412, 4.269, 6.255], [5.344, 8.182, 11.714], [6.361, 1.673, 10.046], [9.667, 7.594, 5.892], [8.064, 9.692, 5.376], [3.225, 5.678, 9.681], [0.899, 9.18, 9.136], [7.376, 5.182, 8.386], [8.364, 5.996, 9.384], [-0.016, 3.043, 12.876], [3.065, 4.089, 10.095], [4.408, 6.938, 23.395], [4.078, 8.687, 25.206], [2.93, 10.438, 24.78], [6.887, 5.188, 25.159], [8.241, 8.815, 21.332], [9.332, 8.69, 25.203], [6.93, 10.441, 23.2], [9.912, 5.753, 17.507], [0.266, 1.688, 23.673], [0.345, 6.906, 19.725], [5.523, 5.187, 23.681], [0.598, 8.716, 21.507], [2.933, 3.437, 24.777], [1.635, 5.193, 25.156], [4.896, 5.047, 17.987], [6.936, 6.932, 23.198], [7.101, 4.37, 16.617], [7.079, 10.56, 21.078], [4.406, 3.438, 23.387], [4.404, 10.44, 23.395], [9.657, 6.941, 23.39], [1.634, 1.688, 25.146], [9.331, 5.193, 25.206], [1.701, 10.546, 21.11], [3.236, 8.499, 21.58], [8.186, 6.938, 24.783], [5.521, 1.69, 23.684], [9.329, 1.684, 25.201], [8.184, 3.439, 24.788], [5.744, 8.669, 21.572], [1.68, 3.442, 23.193], [1.782, 3.462, 20.824], [6.99, 6.86, 21.063], [6.936, 3.438, 23.202], [8.274, 10.167, 19.105], [9.656, 3.442, 23.398], [0.288, 10.429, 19.639], [4.155, 1.47, 19.179], [9.65, 10.438, 23.385], [6.89, 8.688, 25.152], [9.537, 5.309, 19.819], [1.68, 10.435, 23.193], [1.685, 6.937, 23.193], [6.875, 3.524, 21.12], [9.67, 8.625, 19.918], [4.075, 1.692, 25.206], [3.481, 3.724, 16.998], [2.933, 6.937, 24.781], [2.859, 5.118, 20.668], [1.473, 9.238, 13.835], [1.84, 6.765, 21.064], [4.334, 1.101, 14.804], [0.049, 3.464, 19.567], [4.25, 3.79, 14.927], [0.271, 5.192, 23.679], [7.063, 4.008, 13.841], [1.637, 8.69, 25.15], [2.964, 7.55, 19.3], [0.481, 5.156, 21.519], [8.184, 10.437, 24.782], [6.887, 1.692, 25.161], [9.686, 1.602, 19.478], [5.719, 2.81, 19.573], [4.077, 5.184, 25.2], [0.27, 8.691, 23.675], [5.519, 8.689, 23.681], [2.803, 2.998, 18.72], [2.965, 1.744, 20.911], [7.655, 4.279, 19.237], [5.874, 1.67, 21.679], [5.473, 10.318, 19.811], [5.168, 2.638, 17.288], [7.854, 9.494, 17.254], [4.444, 7.571, 16.776], [0.462, 1.687, 21.446], [6.175, 9.523, 17.374], [2.524, 2.648, 13.285], [8.98, 5.81, 14.938], [1.034, 3.741, 15.155], [5.08, 2.506, 12.35], [-0.04, 1.615, 17.472], [7.878, 2.073, 18.042], [2.518, 9.805, 15.477], [9.663, 7.148, 16.452], [4.359, 8.779, 20.205], [0.345, 2.023, 15.823], [2.562, 5.571, 17.166], [4.152, 2.526, 13.85], [6.723, 3.236, 18.079], [0.428, 7.71, 15.394], [5.774, 5.216, 21.517], [8.289, 10.673, 16.13], [3.905, 0.456, 17.473], [8.092, 4.287, 15.14], [0.35, 0.635, 14.842], [5.376, 7.379, 19.502], [8.307, 5.218, 21.401], [8.232, 1.768, 20.822], [3.881, 6.534, 17.958], [4.24, 5.95, 12.513], [9.748, 8.504, 17.746], [9.177, 2.814, 15.373], [8.3, 7.012, 19.539]]}, "run_times": ["melt and quench of 2 cells with the learned potential PET-MAD, 64 runs (175 atoms): 3,344 to 6,126 s each on 4 vCPUs (AMD EPYC, Intel Xeon).", "r²SCAN relaxation, 128 runs (175 atoms): 108 to 1,922 s each on 16 vCPUs (AMD EPYC, Intel Xeon).", "HSE06 single point, 3 runs (175 atoms): 608 to 1,364 s each on 16 vCPUs (AMD EPYC, Intel Xeon)."]}